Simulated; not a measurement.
{"material": "amorphous SiO₂/largely crystalline HfO₂ with an oxide layer of 75% V and 25% Ge", "family": "dipole layers between amorphous silica and largely crystalline hafnia", "design": {"dopant": "Ge", "codopant": "V", "share": 75}, "added_cations_1e14_per_cm2": {"Ge": 1.81, "V": 5.44}, "method": "Learned potentials made this structure. NEP89 quenched the two films, and PET-MAD relaxed them, and then, with every mass set to 25 u, melted the middle of the stack at 5000 K, held it at 3200 K for 4.5 ps, cooled it to 1400 K in 9 ps and then to 100 K, and relaxed it. r²SCAN at 500 eV (PAW, Γ point, dipole correction) then relaxed it for up to 12 steps, towards 0.12 eV/Å. Atoms tagged 0 stayed where the potentials put them, and those tagged 2 moved as one body. The undoped stacks' and crystalline oxides' values were calculated beforehand in the DFT code, with the same PAW files. A threshold shift is the vacuum step of a blank, which is the same stack with a layer of HfO₂, less this stack's.", "check_against_measurements": "This method missed its check: for six elements, differences between mean shifts were 0.32 V off, where 0.25 was allowed and predicting no change gives 0.44. That supports a large change's direction, and not its size. The other quantities are unchecked. No measured shift was compared for Ge. No measured shift was compared for V.", "limits": "There is no silicon channel, gate metal or fixed charge, and the layer was put at the interface by hand. The potentials have no explicit long-range electrostatics. PET-MAD's energies favour large dipoles more than r²SCAN's do, so it probably exaggerates differences between layers. The slab's free faces can set its gap. The melt's height is fixed by an assumed volume for each oxide, which the added thickness mostly repeats.", "note": "This is one small glass. Its step scatters from glass to glass by 0.6 to 1.2 V, depending on the layer, so only the mean of many is a prediction. A state's shares are as the DFT code divides it among the atoms, and another division would give other shares.", "zero_of_the_shifts": "The blank only adds HfO₂ to HfO₂, which should shift nothing, yet its vacuum step lies 0.26 ± 0.05 V from that of the stack with no layer, for an unknown cause. So the zero of these shifts is unsure by about that much, and those from the blank were mostly more negative than the measured ones.", "threshold_shift_of_all_cells_V": {"mean": -0.283, "standard_error": 0.065, "cells": 126, "mean_from_the_stack_with_no_layer": -0.012}, "r2SCAN": {"vacuum_step_hafnia_less_silica_eV": -1.808, "slab_gap_eV": 1.882, "highest_filled_state_shares": {"O": 0.94, "Si": 0.01, "Hf": 0.05, "Ge": 0.0, "V": 0.01}, "lowest_empty_state_shares": {"O": 0.24, "Si": 0.0, "Hf": 0.03, "Ge": 0.0, "V": 0.73}, "threshold_shift_V": 0.754, "largest_force_left_eV_per_angstrom": 0.043, "dopants": {"Ge": {"effective_coordination_number": 3.98, "oxygen_bond_angstrom": 1.749, "share_of_its_oxygens_on_Si": 0.5, "share_of_its_oxygens_on_Hf": 0.25}, "V": {"effective_coordination_number": 3.91, "oxygen_bond_angstrom": 1.731, "share_of_its_oxygens_on_Si": 0.08, "share_of_its_oxygens_on_Hf": 0.67}}, "Si_O_Si_bridges": 44, "oxygens_on_one_Si": 8, "O_O_bonds": 0}, "structure_from_the_learned_potentials": {"cell_angstrom": [10.5, 10.5, 30.0], "elements": "O Si O O O Si Si Si Si O O Si O O Si O O Si O O O Si O O O O O Si Si Si O O O O O Si O Si O Si O O O Si Si O O O Si Si O O Si O Si O O O O O O Si O O Si O O O O O O Si Hf O O Hf O Hf O Hf O O Hf O Hf O O O O O Hf Hf Hf O O Hf O O O Hf O Hf O Hf O O O O Hf Hf Hf Hf O Hf O O O Hf O O O O O Hf O Hf O O O O Hf O O O O Hf O O O O O Hf O O O Ge O O V V O O O O V O O O O O O O V O O O V Ge O V O", "tags": "000101101000011110101101111000110100010111000001100111101000011001010111222211211122221111112221221122221111221112222112212122111112211121222211111111111111111111111111111", "positions_angstrom": [[9.705, 2.914, 5.409], [5.353, 4.503, 6.82], [2.316, 9.972, 5.934], [8.591, 3.282, 12.069], [0.91, 6.389, 7.75], [7.091, 2.709, 11.738], [6.804, 10.146, 10.958], [0.956, 6.766, 6.15], [0.35, 8.947, 13.907], [6.154, 0.969, 8.015], [7.594, 1.298, 5.847], [10.492, 2.656, 8.559], [0.578, 3.699, 7.464], [6.312, 3.796, 10.789], [3.484, 1.632, 11.314], [1.6, 7.652, 9.801], [2.402, 0.509, 10.876], [9.18, 1.547, 6.186], [5.397, 10.032, 10.157], [6.654, 5.392, 6.441], [0.62, 4.299, 11.937], [3.132, 10.046, 13.379], [1.204, 1.643, 8.937], [9.355, 9.339, 13.469], [2.853, 4.966, 17.043], [3.876, 0.857, 12.73], [6.232, 2.607, 13.101], [7.882, 5.614, 7.446], [3.874, 9.891, 6.47], [2.011, 6.292, 8.935], [0.374, 8.57, 15.526], [6.862, 6.374, 10.217], [5.508, 2.968, 6.303], [0.844, 7.588, 13.14], [10.183, 0.298, 5.836], [0.75, 9.684, 6.399], [4.953, 0.424, 5.768], [7.975, 7.534, 9.643], [9.308, 1.839, 7.784], [2.16, 4.55, 11.458], [0.143, 9.906, 10.395], [2.906, 5.768, 12.245], [0.666, 5.363, 5.327], [6.073, 1.426, 6.45], [3.725, 6.947, 6.633], [9.153, 5.271, 6.601], [5.13, 4.514, 8.441], [2.136, 4.993, 9.868], [10.043, 3.218, 11.379], [10.303, 4.247, 6.143], [4.221, 5.457, 6.175], [9.891, 3.481, 9.789], [0.93, 0.806, 10.364], [7.488, 10.47, 14.916], [6.395, 4.853, 9.584], [3.804, 10.355, 8.035], [2.96, 3.142, 11.622], [2.442, 7.147, 5.697], [4.506, 8.368, 6.396], [0.769, 9.697, 8.033], [0.193, 8.203, 5.933], [7.728, 9.317, 13.806], [3.062, 7.231, 14.896], [7.91, 7.113, 8.097], [4.909, 0.551, 8.984], [1.497, 10.099, 13.635], [7.689, 4.542, 8.667], [4.397, 1.78, 9.962], [3.37, 6.848, 8.229], [0.161, 1.724, 11.463], [7.647, 9.042, 10.111], [0.379, 8.656, 9.392], [0.956, 6.548, 24.234], [0.948, 2.546, 22.666], [0.956, 5.071, 22.85], [4.454, 1.294, 24.247], [0.156, 1.52, 18.528], [4.592, 7.851, 20.582], [2.705, 5.398, 24.666], [0.946, 2.253, 20.459], [6.486, 2.523, 15.928], [6.233, 6.504, 20.686], [6.203, 3.957, 23.14], [6.206, 0.146, 24.673], [0.952, 1.291, 24.246], [7.952, 10.325, 22.852], [6.048, 1.149, 20.355], [2.723, 3.722, 20.985], [2.704, 8.514, 21.024], [2.918, 8.775, 17.41], [7.572, 1.034, 16.528], [4.403, 2.461, 20.572], [7.954, 6.547, 24.237], [4.45, 7.795, 22.659], [0.954, 10.326, 22.845], [9.79, 5.082, 19.427], [2.702, 2.588, 24.621], [7.949, 2.548, 22.661], [4.535, 9.583, 19.357], [9.625, 10.304, 19.185], [6.206, 7.837, 24.614], [7.953, 1.296, 24.245], [4.455, 10.322, 22.858], [2.704, 3.956, 23.145], [9.672, 1.161, 20.767], [2.788, 1.185, 20.255], [1.068, 3.653, 19.019], [9.301, 2.109, 16.389], [6.204, 9.209, 23.142], [9.703, 9.212, 23.131], [6.729, 6.58, 15.753], [2.806, 4.873, 19.031], [7.746, 9.111, 19.119], [4.454, 6.542, 24.241], [2.698, 7.84, 24.612], [9.696, 2.592, 24.623], [7.95, 7.797, 22.652], [0.839, 7.85, 20.459], [1.251, 6.152, 19.478], [9.705, 5.402, 24.664], [4.453, 5.071, 22.851], [4.071, 3.437, 14.837], [9.704, 7.843, 24.602], [6.318, 5.054, 19.202], [4.45, 2.544, 22.661], [2.702, 9.208, 23.137], [9.953, 4.454, 17.379], [7.931, 1.045, 18.822], [9.756, 3.7, 20.968], [4.56, 3.686, 19.027], [7.981, 7.581, 20.545], [9.705, 0.148, 24.662], [6.204, 5.396, 24.665], [9.661, 9.048, 20.926], [6.39, 5.07, 14.547], [7.934, 2.366, 20.506], [2.699, 0.146, 24.665], [6.268, 9.025, 21.026], [7.953, 5.075, 22.849], [0.956, 7.797, 22.648], [6.201, 2.588, 24.616], [9.702, 3.959, 23.145], [6.207, 3.632, 21.043], [8.119, 6.213, 19.063], [1.44, 2.77, 16.219], [5.821, 3.431, 14.611], [2.971, 0.838, 17.72], [3.413, 8.626, 12.596], [2.861, 10.192, 18.781], [0.044, 2.868, 17.251], [9.119, 9.972, 17.074], [10.245, 8.093, 18.437], [1.769, 4.9, 14.589], [5.283, 7.966, 16.279], [2.597, 4.025, 15.621], [6.028, 0.042, 17.621], [8.573, 7.214, 16.488], [7.235, 1.246, 10.993], [6.858, 9.683, 12.486], [7.958, 3.76, 19.132], [9.739, 6.535, 20.908], [6.123, 5.583, 17.358], [9.716, 8.378, 16.842], [4.065, 6.349, 19.423], [3.783, 9.872, 14.9], [1.21, 9.786, 19.33], [3.729, 8.461, 15.94], [2.544, 7.19, 13.166], [7.249, 7.881, 14.297], [6.376, 10.255, 19.234], [9.621, 7.641, 9.715]]}, "structure_after_r2SCAN": {"cell_angstrom": [10.5, 10.5, 30.0], "elements": "O Si O O O Si Si Si Si O O Si O O Si O O Si O O O Si O O O O O Si Si Si O O O O O Si O Si O Si O O O Si Si O O O Si Si O O Si O Si O O O O O O Si O O Si O O O O O O Si Hf O O Hf O Hf O Hf O O Hf O Hf O O O O O Hf Hf Hf O O Hf O O O Hf O Hf O Hf O O O O Hf Hf Hf Hf O Hf O O O Hf O O O O O Hf O Hf O O O O Hf O O O O Hf O O O O O Hf O O O Ge O O V V O O O O V O O O O O O O V O O O V Ge O V O", "tags": "000101101000011110101101111000110100010111000001100111101000011001010111222211211122221111112221221122221111221112222112212122111112211121222211111111111111111111111111111", "positions_angstrom": [[9.705, 2.914, 5.409], [5.353, 4.503, 6.82], [2.316, 9.972, 5.934], [8.648, 3.297, 12.04], [0.91, 6.389, 7.75], [7.176, 2.691, 11.661], [6.857, 10.174, 10.884], [0.956, 6.766, 6.15], [0.518, 8.952, 13.71], [6.154, 0.969, 8.015], [7.594, 1.298, 5.847], [10.492, 2.656, 8.559], [0.578, 3.699, 7.464], [6.341, 3.794, 10.788], [3.535, 1.658, 11.269], [1.605, 7.644, 9.808], [2.452, 0.528, 10.854], [9.18, 1.547, 6.186], [5.397, 10.065, 10.182], [6.654, 5.392, 6.441], [0.679, 4.324, 11.925], [3.285, 10.048, 13.265], [1.204, 1.643, 8.937], [9.529, 9.374, 13.302], [3.17, 4.896, 16.832], [3.999, 0.884, 12.656], [6.378, 2.466, 13.04], [7.882, 5.614, 7.446], [3.874, 9.891, 6.47], [2.011, 6.292, 8.935], [0.603, 8.487, 15.301], [6.871, 6.376, 10.215], [5.508, 2.968, 6.303], [0.993, 7.62, 12.894], [10.183, 0.298, 5.836], [0.75, 9.684, 6.399], [4.953, 0.424, 5.768], [7.979, 7.534, 9.633], [9.308, 1.839, 7.784], [2.208, 4.553, 11.409], [0.192, 9.905, 10.413], [3.034, 5.777, 12.1], [0.666, 5.363, 5.327], [6.073, 1.426, 6.45], [3.725, 6.947, 6.633], [9.153, 5.271, 6.601], [5.13, 4.514, 8.441], [2.13, 4.963, 9.819], [10.105, 3.239, 11.37], [10.303, 4.247, 6.143], [4.221, 5.457, 6.175], [9.919, 3.5, 9.786], [0.968, 0.81, 10.363], [7.696, 10.43, 14.806], [6.396, 4.854, 9.58], [3.804, 10.355, 8.035], [3.005, 3.154, 11.597], [2.442, 7.147, 5.697], [4.506, 8.368, 6.396], [0.769, 9.697, 8.033], [0.193, 8.203, 5.933], [7.915, 9.31, 13.665], [3.175, 7.205, 14.703], [7.91, 7.113, 8.097], [4.909, 0.551, 8.984], [1.655, 10.115, 13.504], [7.689, 4.542, 8.667], [4.417, 1.817, 9.909], [3.37, 6.848, 8.229], [0.219, 1.745, 11.462], [7.634, 9.062, 9.997], [0.388, 8.658, 9.396], [1.364, 6.395, 24.02], [1.356, 2.393, 22.452], [1.364, 4.918, 22.636], [4.862, 1.141, 24.032], [0.518, 1.386, 18.312], [4.979, 7.705, 20.373], [3.114, 5.245, 24.452], [1.338, 2.101, 20.248], [6.763, 2.488, 15.864], [6.634, 6.373, 20.474], [6.612, 3.804, 22.926], [6.614, -0.007, 24.458], [1.36, 1.138, 24.031], [8.36, 10.172, 22.637], [6.43, 1.007, 20.168], [3.132, 3.583, 20.771], [3.099, 8.384, 20.799], [3.181, 8.621, 17.29], [7.872, 0.982, 16.401], [4.798, 2.332, 20.36], [8.363, 6.394, 24.022], [4.859, 7.642, 22.444], [1.362, 10.173, 22.63], [10.203, 4.951, 19.224], [3.111, 2.435, 24.406], [8.357, 2.395, 22.446], [4.916, 9.433, 19.152], [10.003, 10.167, 18.979], [6.615, 7.684, 24.4], [8.362, 1.143, 24.03], [4.863, 10.169, 22.643], [3.112, 3.803, 22.93], [10.073, 1.016, 20.568], [3.193, 1.047, 20.051], [1.474, 3.498, 18.809], [9.628, 1.998, 16.186], [6.612, 9.056, 22.928], [10.111, 9.059, 22.916], [7.0, 6.512, 15.546], [3.196, 4.729, 18.814], [8.119, 8.975, 18.915], [4.863, 6.389, 24.027], [3.106, 7.687, 24.397], [10.105, 2.439, 24.408], [8.358, 7.644, 22.437], [1.234, 7.717, 20.239], [1.638, 6.019, 19.256], [10.113, 5.25, 24.45], [4.862, 4.918, 22.637], [4.332, 3.381, 14.695], [10.113, 7.69, 24.387], [6.71, 4.93, 18.997], [4.859, 2.391, 22.447], [3.111, 9.055, 22.922], [10.364, 4.325, 17.189], [8.304, 0.908, 18.648], [10.159, 3.554, 20.75], [4.952, 3.541, 18.802], [8.386, 7.441, 20.334], [10.114, -0.005, 24.448], [6.612, 5.243, 24.45], [10.046, 8.902, 20.718], [6.676, 4.971, 14.382], [8.332, 2.237, 20.3], [3.108, -0.007, 24.451], [6.658, 8.89, 20.812], [8.362, 4.922, 22.634], [1.364, 7.644, 22.433], [6.609, 2.436, 24.401], [10.11, 3.806, 22.931], [6.603, 3.494, 20.826], [8.526, 6.066, 18.868], [1.779, 2.608, 16.0], [6.081, 3.349, 14.523], [3.358, 0.689, 17.525], [3.575, 8.655, 12.438], [3.233, 10.059, 18.605], [0.398, 2.719, 17.043], [9.416, 9.851, 16.878], [10.601, 7.994, 18.228], [1.999, 4.804, 14.406], [5.482, 7.834, 16.01], [2.849, 3.944, 15.436], [6.376, -0.086, 17.453], [8.838, 7.118, 16.306], [7.326, 1.259, 10.866], [6.978, 9.711, 12.407], [8.345, 3.611, 18.912], [10.148, 6.397, 20.701], [6.47, 5.556, 17.192], [10.003, 8.263, 16.642], [4.45, 6.189, 19.249], [3.933, 9.806, 14.779], [1.571, 9.679, 19.169], [3.921, 8.362, 15.764], [2.689, 7.225, 12.969], [7.504, 7.841, 14.115], [6.746, 10.112, 19.058], [9.624, 7.65, 9.737]]}, "run_times": ["melt and quench of 2 cells with the learned potential PET-MAD, 64 runs (171 atoms): 2,425 to 5,981 s each on 4 vCPUs (AMD EPYC, Intel Xeon).", "r²SCAN relaxation, 128 runs (171 atoms): 120 to 1,253 s each on 16 vCPUs (AMD EPYC, Intel Xeon).", "HSE06 single point, 4 runs (171 atoms): 640 to 1,909 s each on 16 vCPUs (AMD EPYC, Intel Xeon)."]}